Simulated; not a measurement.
{"formula": "Rb3Sr(BO3)2", "space_group": "P-3m1", "property": "electric field gradients and quadrupole couplings", "method": {"name": "r²SCAN", "program": "dft", "known_error": "In our tests on 74 crystals, none a known magnet or with a U, 83 quadrupole couplings lay typically 10% from the measured ones, but small ones can be far off, and in four salts with nearly degenerate d orbitals Fe's Mössbauer splittings were mostly 1.6 to 3 times too large."}, "notes": ["The gradients are for atoms at rest. Vzz is the tensor's principal value of largest size. A coupling is the size of eQVzz/h, for the isotope's tabulated quadrupole moment Q (Stone, IAEA, INDC(NDS)-0833, 2021). A site's number counts its element's sites in the structure's order.", "The gradients are those of the magnetic state, whose order, uneven filling of the orbitals or slight distortion can give a site a gradient or an asymmetry that the structure's symmetry forbids. Where it makes a site's atoms differ, the largest is given. An NQR line leaves out the hyperfine field of that order, which would split it.", "The remaining notes are on the crystal's structure and ground state.", "r²SCAN can give a metal moments that are too large, or that the real one lacks, and can choose the wrong order."], "caution": "Some of these results are doubtful; see the notes after them.", "values": {"sites": {"Rb1": {"Vzz_1e21_V_per_m2": -5.23, "asymmetry": 0.0, "isotope": "87Rb", "quadrupole_coupling_size_MHz": 16.9, "highest_NQR_line_MHz": 8.43}, "Rb2": {"Vzz_1e21_V_per_m2": 10.6, "asymmetry": 0.0, "isotope": "87Rb", "quadrupole_coupling_size_MHz": 34.2, "highest_NQR_line_MHz": 17.1}, "Sr": {"Vzz_1e21_V_per_m2": 0.81, "asymmetry": 0.0, "isotope": "87Sr", "quadrupole_coupling_size_MHz": 5.97, "highest_NQR_line_MHz": 0.995}, "B": {"Vzz_1e21_V_per_m2": 2.66, "asymmetry": 0.0, "Vzz_axis": "along c", "isotope": "11B", "quadrupole_coupling_size_MHz": 2.62, "highest_NQR_line_MHz": 1.31}, "O": {"Vzz_1e21_V_per_m2": 2.41, "asymmetry": 0.41, "isotope": "17O", "quadrupole_coupling_size_MHz": 1.49, "highest_NQR_line_MHz": 0.434}}}, "structure": {"cell": {"a": 5.861, "c": 7.133}, "sites": [["Rb", "1a", 0, 0, 0], ["Rb", "2d", "1/3", "2/3", 0.2679], ["Sr", "1b", 0, 0, 0.5], ["B", "2d", "1/3", "2/3", 0.7121], ["O", "6i", 0.1979, 0.8021, 0.7102]], "relaxed_in": "r²SCAN", "starting_structure": "a calculated one from the Alexandria database"}, "ground_state": {"method": "r²SCAN", "program": "dft", "energy_above_hull_meV_per_atom": 29, "magnetic_order": "ferromagnetic", "kind_of_order_is_decided_in_this_method": false}, "notes_on_the_results": {"notes": ["By Löwdin's projections, B's p orbital along the axis of Vzz holds 0.60 electrons, and the two across it 0.64 each on average. These counts move charge from anions to cations, so they compare only between sites with like neighbours, and to about 0.03 electron. In our tests an imbalance of under 0.2 electron followed the gradient poorly.", "At Rb1, Rb2, Sr and O, a coarser mesh of k-points may change the gradient by up to a quarter, or by 0.04 × 10²¹ V/m² where it is small.", "The remaining notes are on the crystal's structure and ground state.", "The magnetic order is undecided, since a rougher run with opposed spins, which are slight within the atomic spheres, ended near or below parallel spins and wasn't followed up.", "The ground state's Fermi level lies about 0.2 eV above a gap of about 0.3 eV, with 1 electron between them for every 12 atoms, and about 0.3 eV below a gap of about 3.3 eV, with 1 hole between them for every 12 atoms. The crystal's carriers and moments are those of holes in its anions' p bands. A functional without exact exchange spreads such holes too far, and so can a hybrid on the same symmetric structure. A real crystal would probably trap them, on single anions or in bonds between two, and not be a magnetic metal."]}, "run_times": {"this_property": ["r²SCAN single point with electric field gradients, 2 runs (12 atoms, spin-polarised): 26 s (525 k-points) and 55 s (972 k-points) on 16 vCPUs (Intel Xeon).", "r²SCAN single point (12 atoms, 525 k-points, spin-polarised): 22 s on 16 vCPUs (Intel Xeon).", "Together these used 27 vCPU-minutes."]}}